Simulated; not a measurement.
{"material": "amorphous SiO₂/largely crystalline HfO₂ with an oxide layer of 75% Ta and 25% Mg", "family": "dipole layers between amorphous silica and largely crystalline hafnia", "design": {"dopant": "Mg", "codopant": "Ta", "share": 75}, "added_cations_1e14_per_cm2": {"Mg": 1.81, "Ta": 5.44}, "method": "Learned potentials made this structure. NEP89 quenched the two films, and PET-MAD relaxed them, and then, with every mass set to 25 u, melted the middle of the stack at 5000 K, held it at 3200 K for 4.5 ps, cooled it to 1400 K in 9 ps and then to 100 K, and relaxed it. r²SCAN at 500 eV (PAW, Γ point, dipole correction) then relaxed it for up to 12 steps, towards 0.12 eV/Å. Atoms tagged 0 stayed where the potentials put them, and those tagged 2 moved as one body. The undoped stacks' and crystalline oxides' values were calculated beforehand in the DFT code, with the same PAW files. A threshold shift is the vacuum step of a blank, which is the same stack with a layer of HfO₂, less this stack's.", "check_against_measurements": "This method missed its check: for six elements, differences between mean shifts were 0.32 V off, where 0.25 was allowed and predicting no change gives 0.44. That supports a large change's direction, and not its size. The other quantities are unchecked.", "limits": "There is no silicon channel, gate metal or fixed charge, and the layer was put at the interface by hand. The potentials have no explicit long-range electrostatics. PET-MAD's energies favour large dipoles more than r²SCAN's do, so it probably exaggerates differences between layers. The slab's free faces can set its gap. The melt's height is fixed by an assumed volume for each oxide, which the added thickness mostly repeats.", "note": "This is one small glass. Its step scatters from glass to glass by 0.6 to 1.2 V, depending on the layer, so only the mean of many is a prediction. A state's shares are as the DFT code divides it among the atoms, and another division would give other shares.", "zero_of_the_shifts": "The blank only adds HfO₂ to HfO₂, which should shift nothing, yet its vacuum step lies 0.26 ± 0.05 V from that of the stack with no layer, for an unknown cause. So the zero of these shifts is unsure by about that much, and those from the blank were mostly more negative than the measured ones. This layer's mean shift is negative from the blank and positive from the stack with no layer, so the calculation doesn't show which way it moves a threshold.", "threshold_shift_of_all_cells_V": {"mean": -0.148, "standard_error": 0.067, "cells": 127, "mean_from_the_stack_with_no_layer": 0.116}, "r2SCAN": {"vacuum_step_hafnia_less_silica_eV": -0.346, "slab_gap_eV": 4.028, "highest_filled_state_shares": {"O": 0.94, "Si": 0.0, "Hf": 0.04, "Ta": 0.02, "Mg": 0.0}, "lowest_empty_state_shares": {"O": 0.38, "Si": 0.01, "Hf": 0.08, "Ta": 0.54, "Mg": 0.0}, "threshold_shift_V": -1.476, "largest_force_left_eV_per_angstrom": 0.1, "dopants": {"Mg": {"effective_coordination_number": 2.79, "oxygen_bond_angstrom": 1.933, "share_of_its_oxygens_on_Si": 0.83, "share_of_its_oxygens_on_Hf": 0.0}, "Ta": {"effective_coordination_number": 4.88, "oxygen_bond_angstrom": 1.933, "share_of_its_oxygens_on_Si": 0.31, "share_of_its_oxygens_on_Hf": 0.54}}, "Si_O_Si_bridges": 41, "oxygens_on_one_Si": 14, "O_O_bonds": 0}, "structure_from_the_learned_potentials": {"cell_angstrom": [10.5, 10.5, 29.0], "elements": "O O Si O O O O O O Si Si Si Si O O Si O Si O O O Si Si O O Si O O Si O O O O Si O Si Si O O Si O O O O O O O O Si O O O Si O O O O Si Si Si Si O Si Si O O O O O Si O O Hf O O Hf O Hf Hf O O O Hf Hf O O Hf O Hf O Hf O O O Hf O Hf O O O O O Hf O O O O O O O O O O O O O O O O Hf O O Hf Hf O O O Hf O O Hf Hf O O O Hf O O Hf Hf O Hf Hf Hf O O O Ta O Ta O O O O O Ta O O Mg O Ta O O O Ta Ta O O Mg", "tags": "1100100101001000111011101110101010011110011010010110010101100001001110102121212121212111222222121111122122221112111121111112112222112222122121221111111111111111111111111", "positions_angstrom": [[9.933, 3.285, 12.783], [4.48, 8.96, 9.799], [0.344, 5.976, 6.127], [9.718, 9.804, 5.316], [6.475, 1.208, 16.525], [4.152, 6.838, 7.814], [7.251, 0.693, 5.2], [8.635, 5.114, 11.571], [0.529, 8.757, 7.434], [7.69, 1.424, 10.093], [0.458, 9.596, 8.806], [3.5, 6.407, 6.387], [5.206, 4.178, 11.721], [6.832, 5.11, 6.677], [0.654, 3.058, 7.859], [5.507, 4.121, 6.545], [7.1, 10.421, 9.668], [5.885, 9.494, 14.102], [7.913, 5.612, 9.064], [6.113, 8.684, 7.82], [1.783, 4.109, 12.578], [4.903, 2.603, 9.333], [7.59, 5.934, 10.629], [4.323, 5.068, 5.93], [1.079, 9.139, 12.516], [2.039, 10.448, 12.655], [3.282, 3.414, 14.677], [5.189, 3.599, 8.053], [0.168, 2.066, 9.103], [5.562, 2.706, 5.673], [5.896, 2.978, 12.596], [8.28, 10.356, 7.403], [7.829, 1.462, 11.677], [6.818, 10.139, 8.086], [4.544, 0.043, 5.283], [0.855, 2.844, 12.125], [4.998, 0.512, 16.46], [5.468, 8.318, 13.151], [9.875, 9.151, 9.838], [5.759, 1.071, 5.837], [3.595, 9.379, 7.434], [4.356, 5.132, 12.742], [6.452, 2.365, 9.73], [9.48, 6.137, 7.057], [3.993, 1.183, 9.322], [8.721, 3.647, 7.407], [3.735, 7.748, 5.425], [2.0, 9.555, 9.521], [0.486, 8.895, 5.8], [9.066, 1.898, 9.424], [7.556, 7.499, 10.964], [1.92, 6.02, 6.605], [4.563, 8.34, 8.238], [6.155, 5.234, 10.966], [1.916, 9.595, 5.355], [4.281, 3.469, 10.572], [0.292, 7.362, 5.231], [3.354, 10.288, 9.969], [6.778, 1.654, 12.879], [8.717, 0.44, 5.932], [3.476, 9.358, 5.806], [0.119, 4.393, 5.648], [10.071, 3.192, 6.642], [9.006, 4.602, 13.058], [9.642, 1.796, 5.93], [0.574, 0.648, 8.43], [3.249, 0.046, 11.561], [0.829, 2.596, 10.493], [5.888, 0.321, 13.084], [8.234, 5.179, 7.544], [7.38, 9.355, 14.837], [5.866, 0.78, 7.433], [6.64, 5.757, 22.274], [7.717, 1.629, 14.226], [4.892, 6.87, 21.983], [6.722, 6.745, 18.249], [6.639, 4.384, 23.746], [4.882, 4.19, 19.74], [1.393, 3.093, 23.374], [6.606, 5.501, 19.972], [3.142, 4.384, 23.744], [3.154, 0.165, 20.091], [8.392, 8.344, 23.369], [3.114, 1.601, 18.539], [1.394, 9.599, 21.787], [10.117, 8.15, 20.125], [8.487, 4.115, 19.614], [10.174, 6.71, 16.495], [3.14, 5.757, 22.271], [3.141, 9.634, 23.746], [10.142, 0.51, 22.27], [10.141, 4.387, 23.746], [3.142, 1.943, 23.8], [6.642, 7.193, 23.798], [1.317, 9.48, 19.614], [1.393, 4.348, 21.79], [3.232, 6.872, 17.636], [2.393, 3.423, 17.773], [7.85, 4.202, 14.151], [5.025, 7.861, 17.918], [1.455, 5.931, 18.312], [8.39, 4.348, 21.791], [8.392, 3.093, 23.373], [10.098, 0.257, 20.051], [10.142, 1.945, 23.798], [3.141, 7.193, 23.796], [4.892, 1.622, 21.983], [10.142, 7.196, 23.797], [4.944, 2.706, 18.316], [3.235, 5.454, 20.162], [4.744, 5.308, 17.961], [8.39, 9.598, 21.786], [0.741, 8.441, 18.018], [10.186, 5.488, 20.11], [2.649, 10.028, 14.118], [1.334, 0.636, 18.182], [8.391, 6.873, 21.982], [4.869, 0.083, 18.09], [9.219, 10.245, 12.993], [6.629, 1.501, 18.676], [3.769, 1.551, 16.427], [6.765, 2.989, 20.032], [9.919, 1.368, 18.177], [6.641, 0.507, 22.273], [3.086, 2.902, 20.094], [3.004, 8.206, 19.367], [10.141, 9.636, 23.739], [1.393, 8.343, 23.37], [4.891, 9.595, 21.789], [1.393, 1.625, 21.983], [8.348, 9.279, 19.746], [1.581, 4.303, 19.591], [4.892, 4.346, 21.788], [6.642, 1.943, 23.799], [6.642, 9.634, 23.745], [4.892, 8.341, 23.372], [6.113, 3.68, 16.005], [8.391, 1.624, 21.982], [3.141, 0.508, 22.274], [4.073, 3.766, 16.511], [1.391, 6.873, 21.981], [4.797, 9.152, 19.621], [10.14, 5.759, 22.274], [4.892, 3.092, 23.372], [3.311, 5.587, 15.828], [6.542, 0.175, 20.182], [2.626, 8.15, 16.173], [2.879, 5.025, 13.874], [10.289, 3.028, 19.305], [8.985, 10.31, 14.763], [8.446, 7.931, 18.216], [8.126, 2.721, 17.913], [9.273, 3.964, 16.139], [9.383, 1.241, 16.079], [7.212, 6.484, 16.204], [1.666, 8.478, 14.647], [1.943, 6.784, 13.862], [1.318, 1.405, 12.733], [5.959, 8.498, 11.325], [4.962, 9.825, 15.402], [7.732, 2.835, 15.795], [8.558, 5.485, 18.178], [6.583, 8.171, 19.85], [10.43, 9.131, 15.158], [10.196, 6.934, 18.531], [8.843, 5.754, 15.695], [8.275, 0.197, 18.316], [9.59, 5.902, 13.887], [9.792, 8.937, 11.679]]}, "structure_after_r2SCAN": {"cell_angstrom": [10.5, 10.5, 29.0], "elements": "O O Si O O O O O O Si Si Si Si O O Si O Si O O O Si Si O O Si O O Si O O O O Si O Si Si O O Si O O O O O O O O Si O O O Si O O O O Si Si Si Si O Si Si O O O O O Si O O Hf O O Hf O Hf Hf O O O Hf Hf O O Hf O Hf O Hf O O O Hf O Hf O O O O O Hf O O O O O O O O O O O O O O O O Hf O O Hf Hf O O O Hf O O Hf Hf O O O Hf O O Hf Hf O Hf Hf Hf O O O Ta O Ta O O O O O Ta O O Mg O Ta O O O Ta Ta O O Mg", "tags": "1100100101001000111011101110101010011110011010010110010101100001001110102121212121212111222222121111122122221112111121111112112222112222122121221111111111111111111111111", "positions_angstrom": [[9.965, 3.162, 12.747], [4.483, 8.933, 9.795], [0.344, 5.976, 6.127], [9.718, 9.804, 5.316], [6.533, 1.016, 16.42], [4.152, 6.838, 7.814], [7.251, 0.693, 5.2], [8.71, 4.998, 11.49], [0.529, 8.757, 7.434], [7.71, 1.405, 10.064], [0.458, 9.596, 8.806], [3.5, 6.407, 6.387], [5.241, 4.079, 11.72], [6.832, 5.11, 6.677], [0.654, 3.058, 7.859], [5.507, 4.121, 6.545], [7.109, 10.4, 9.66], [5.904, 9.318, 13.987], [7.907, 5.609, 9.05], [6.113, 8.684, 7.82], [1.818, 4.011, 12.531], [4.914, 2.574, 9.319], [7.626, 5.854, 10.634], [4.323, 5.068, 5.93], [1.121, 9.028, 12.47], [2.058, 10.345, 12.66], [3.329, 3.27, 14.572], [5.189, 3.599, 8.053], [0.176, 2.059, 9.097], [5.562, 2.706, 5.673], [5.864, 2.825, 12.569], [8.28, 10.356, 7.403], [7.868, 1.431, 11.64], [6.818, 10.139, 8.086], [4.544, 0.043, 5.283], [0.892, 2.744, 12.108], [5.049, 0.342, 16.348], [5.429, 8.15, 13.055], [9.871, 9.161, 9.833], [5.759, 1.071, 5.837], [3.595, 9.379, 7.434], [4.415, 5.05, 12.733], [6.467, 2.337, 9.696], [9.48, 6.137, 7.057], [4.008, 1.149, 9.324], [8.721, 3.647, 7.407], [3.735, 7.748, 5.425], [2.002, 9.549, 9.516], [0.486, 8.895, 5.8], [9.072, 1.906, 9.393], [7.591, 7.414, 10.991], [1.92, 6.02, 6.605], [4.563, 8.34, 8.238], [6.22, 5.113, 10.98], [1.916, 9.595, 5.355], [4.292, 3.432, 10.556], [0.292, 7.362, 5.231], [3.361, 10.262, 9.983], [6.78, 1.516, 12.818], [8.717, 0.44, 5.932], [3.476, 9.358, 5.806], [0.119, 4.393, 5.648], [10.071, 3.192, 6.642], [9.042, 4.482, 12.988], [9.642, 1.796, 5.93], [0.574, 0.648, 8.43], [3.276, -0.024, 11.576], [0.87, 2.537, 10.475], [5.94, 0.135, 12.939], [8.234, 5.179, 7.544], [7.407, 9.159, 14.675], [5.866, 0.78, 7.433], [6.69, 5.537, 22.143], [7.708, 1.465, 14.161], [4.941, 6.65, 21.852], [6.764, 6.57, 18.137], [6.688, 4.164, 23.615], [4.934, 3.994, 19.618], [1.442, 2.873, 23.243], [6.674, 5.291, 19.839], [3.191, 4.164, 23.614], [3.211, -0.032, 19.965], [8.441, 8.123, 23.239], [3.16, 1.405, 18.424], [1.443, 9.378, 21.657], [10.162, 7.942, 20.015], [8.525, 3.934, 19.481], [10.228, 6.551, 16.378], [3.189, 5.537, 22.141], [3.19, 9.414, 23.615], [10.191, 0.29, 22.139], [10.19, 4.166, 23.616], [3.191, 1.723, 23.67], [6.691, 6.973, 23.668], [1.362, 9.29, 19.49], [1.442, 4.128, 21.66], [3.293, 6.688, 17.558], [2.442, 3.253, 17.653], [7.872, 4.063, 14.053], [5.075, 7.691, 17.808], [1.492, 5.767, 18.199], [8.439, 4.128, 21.66], [8.441, 2.873, 23.243], [10.146, 0.058, 19.924], [10.191, 1.725, 23.667], [3.19, 6.973, 23.666], [4.941, 1.402, 21.853], [10.191, 6.976, 23.667], [4.99, 2.514, 18.209], [3.285, 5.261, 20.019], [4.807, 5.125, 17.851], [8.439, 9.378, 21.655], [0.752, 8.294, 17.9], [10.221, 5.292, 19.975], [2.629, 9.93, 14.136], [1.383, 0.459, 18.061], [8.44, 6.652, 21.852], [4.906, -0.099, 17.964], [9.283, 10.171, 12.917], [6.677, 1.313, 18.565], [3.824, 1.386, 16.308], [6.821, 2.782, 19.922], [9.98, 1.186, 18.06], [6.69, 0.287, 22.143], [3.123, 2.704, 19.966], [3.045, 8.017, 19.252], [10.19, 9.416, 23.609], [1.442, 8.123, 23.239], [4.94, 9.375, 21.658], [1.442, 1.405, 21.852], [8.393, 9.088, 19.618], [1.622, 4.114, 19.455], [4.942, 4.126, 21.658], [6.691, 1.723, 23.669], [6.691, 9.414, 23.614], [4.941, 8.121, 23.242], [6.16, 3.505, 15.926], [8.44, 1.404, 21.852], [3.19, 0.287, 22.144], [4.113, 3.59, 16.409], [1.44, 6.653, 21.851], [4.852, 8.963, 19.502], [10.19, 5.538, 22.144], [4.942, 2.872, 23.241], [3.353, 5.436, 15.752], [6.576, -0.039, 20.046], [2.65, 7.988, 16.123], [2.918, 4.916, 13.828], [10.337, 2.844, 19.173], [8.993, 10.158, 14.675], [8.488, 7.756, 18.091], [8.168, 2.549, 17.796], [9.324, 3.806, 16.021], [9.427, 1.084, 15.971], [7.236, 6.327, 16.096], [1.674, 8.34, 14.616], [1.997, 6.685, 13.78], [1.341, 1.304, 12.709], [5.988, 8.432, 11.271], [4.997, 9.661, 15.287], [7.783, 2.68, 15.708], [8.608, 5.31, 18.038], [6.633, 7.966, 19.736], [10.414, 8.965, 15.092], [10.234, 6.756, 18.416], [8.874, 5.601, 15.609], [8.328, 0.027, 18.206], [9.626, 5.784, 13.802], [9.828, 8.796, 11.658]]}, "run_times": ["melt and quench of 2 cells with the learned potential PET-MAD, 64 runs (169 atoms): 2,224 to 4,476 s each on 4 vCPUs (AMD EPYC, Intel Xeon).", "r²SCAN relaxation, 128 runs (169 atoms): 119 to 1,225 s each on 16 vCPUs (AMD EPYC, Intel Xeon).", "HSE06 single point, 4 runs (169 atoms): 440 to 830 s each on 16 vCPUs (AMD EPYC, Intel Xeon)."]}